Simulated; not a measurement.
{"formula": "Sr2Cu(SeO3)2Cl2", "space_group": "P2_1/c", "property": "infrared spectrum", "method": {"name": "r²SCAN, from the harmonic vibrations at Γ and the Born charges, with those charges from Berry phases, and with the electronic permittivity in HSE06", "program": "dft", "known_error": "In our tests of r²SCAN on 200 measured infrared and Raman lines of 41 crystals, half of the frequencies were within 1.6% and nine in ten within 7%, soft ones worst, but no intensity was compared with a measurement; none of those tests was on a magnet."}, "notes": ["In our tests HSE06's electronic permittivity was 5% below the measured one in MnO, and 7 to 25% below PBEsol+U's in four oxides.", "By symmetry, the optical modes are 18Ag + 18Bg, seen in Raman spectra alone; and 20Au + 19Bu, seen in infrared spectra alone.", "Only a few kinds of bond are examined in naming a mode's motion, so it may also stretch others.", "The magnetic order has less symmetry than the atoms, and the modes are averaged over its domains, so any splitting that it causes is left out.", "The lines are at their harmonic, transverse frequencies. Stability away from Γ wasn't calculated. Intensities are areas, averaged over directions and for a mole of the formula as it's written. A relative one has the largest as 100, and is null where symmetry forbids the line. Brackets give the direction of the field that is absorbed. Only the main shares of the kinetic energy are given.", "The remaining notes are on the crystal's structure and ground state.", "r²SCAN binds monovalent Cu in oxides too weakly against divalent Cu and the metal, by about 0.1 eV for each Cu atom in our test against measurement. So it makes Cu₂O unstable against CuO and Cu, though the real one is stable. r²SCAN binds monovalent Cu in halides too weakly against divalent Cu and the metal, by 0.3 to 0.5 eV for each Cu atom in our tests against measurement. So it makes the real CuCl, CuBr and CuI unstable, and halides with less Cu too stable.", "r²SCAN can choose the wrong magnetic order, or give one to a crystal that really has none."], "caution": "The crystal's structure or ground state is in some doubt; see the notes after the results.", "structure": {"cell": {"a": 5.236, "b": 6.554, "c": 13.296, "beta": 111.76}, "sites": [["Sr", "4e", 0.2867, 0.2217, 0.7691], ["Cu", "2a", 0, 0, 0], ["Se", "4e", 0.4223, 0.7508, 0.928], ["Cl", "4e", 0.0807, 0.6423, 0.1158], ["O", "4e", 0.1224, 0.6081, 0.3858], ["O", "4e", 0.3665, 0.5965, 0.8223], ["O", "4e", 0.3771, 0.0659, 0.1024]], "relaxed_in": "r²SCAN", "starting_structure": "a calculated one from the Materials Project"}, "values": {"infrared_active_lines": 39, "strongest_line_cm-1": 651, "its_intensity_km_per_mol": 1538, "total_intensity_km_per_mol": 5447, "highest_polar_longitudinal_frequency_cm-1": 865, "lines": [{"frequency_cm-1": 51, "symmetry": "Au (∥ b)", "relative_intensity": 2, "raman_active": false, "kinetic_energy": "Cl 30%, Se 22%, O 22%"}, {"frequency_cm-1": 58, "symmetry": "Bg", "relative_intensity": null, "raman_active": true, "kinetic_energy": "Sr 69%"}, {"frequency_cm-1": 59, "symmetry": "Ag", "relative_intensity": null, "raman_active": true, "kinetic_energy": "Sr 62%, O 17%"}, {"frequency_cm-1": 64, "symmetry": "Au (∥ b)", "relative_intensity": 0, "raman_active": false, "kinetic_energy": "Se 39%, O 24%, Cu 19%", "motion": "shifts SeO₃ groups"}, {"frequency_cm-1": 65, "symmetry": "Bu (⊥ b)", "relative_intensity": 0, "raman_active": false, "kinetic_energy": "Se 42%, Cu 30%, O 18%"}, {"frequency_cm-1": 68, "symmetry": "Ag", "relative_intensity": null, "raman_active": true, "kinetic_energy": "Sr 33%, O 29%, Cl 21%"}, {"frequency_cm-1": 77, "symmetry": "Bg", "relative_intensity": null, "raman_active": true, "kinetic_energy": "O 49%, Cl 32%"}, {"frequency_cm-1": 81, "symmetry": "Bu (⊥ b)", "relative_intensity": 12, "raman_active": false, "kinetic_energy": "Sr 43%, Cl 27%, O 16%"}, {"frequency_cm-1": 88, "symmetry": "Au (∥ b)", "relative_intensity": 0, "raman_active": false, "kinetic_energy": "Sr 50%, Cu 20%"}, {"frequency_cm-1": 89, "symmetry": "Bg", "relative_intensity": null, "raman_active": true, "kinetic_energy": "Sr 42%, O 28%, Se 18%"}, {"frequency_cm-1": 92, "symmetry": "Bu (⊥ b)", "relative_intensity": 4, "raman_active": false, "kinetic_energy": "O 36%, Sr 30%, Cl 19%"}, {"frequency_cm-1": 93, "symmetry": "Ag", "relative_intensity": null, "raman_active": true, "kinetic_energy": "Sr 68%, Se 16%"}, {"frequency_cm-1": 95, "symmetry": "Au (∥ b)", "relative_intensity": 0, "raman_active": false, "kinetic_energy": "Sr 46%, Cu 33%"}, {"frequency_cm-1": 102, "symmetry": "Ag", "relative_intensity": null, "raman_active": true, "kinetic_energy": "Cl 51%, O 19%, Sr 16%"}, {"frequency_cm-1": 105, "symmetry": "Bg", "relative_intensity": null, "raman_active": true, "kinetic_energy": "Sr 36%, Se 36%"}, {"frequency_cm-1": 111, "symmetry": "Au (∥ b)", "relative_intensity": 0, "raman_active": false, "kinetic_energy": "Sr 66%"}, {"frequency_cm-1": 116, "symmetry": "Bg", "relative_intensity": null, "raman_active": true, "kinetic_energy": "Se 31%, O 25%, Cl 23%"}, {"frequency_cm-1": 117, "symmetry": "Ag", "relative_intensity": null, "raman_active": true, "kinetic_energy": "Se 35%, Sr 29%, O 23%"}, {"frequency_cm-1": 123, "symmetry": "Au (∥ b)", "relative_intensity": 2, "raman_active": false, "kinetic_energy": "Cl 40%, O 24%, Sr 22%"}, {"frequency_cm-1": 125, "symmetry": "Ag", "relative_intensity": null, "raman_active": true, "kinetic_energy": "Sr 41%, O 31%, Se 26%"}, {"frequency_cm-1": 126, "symmetry": "Bu (⊥ b)", "relative_intensity": 5, "raman_active": false, "kinetic_energy": "Cu 41%, Sr 25%, Cl 20%"}, {"frequency_cm-1": 129, "symmetry": "Bu (⊥ b)", "relative_intensity": 0, "raman_active": false, "kinetic_energy": "Cl 51%, Sr 24%"}, {"frequency_cm-1": 136, "symmetry": "Ag", "relative_intensity": null, "raman_active": true, "kinetic_energy": "Se 39%, Sr 35%, O 22%"}, {"frequency_cm-1": 136, "symmetry": "Au (∥ b)", "relative_intensity": 13, "raman_active": false, "kinetic_energy": "Sr 47%, Cu 16%, Cl 15%"}, {"frequency_cm-1": 139, "symmetry": "Bu (⊥ b)", "relative_intensity": 0, "raman_active": false, "kinetic_energy": "Cl 44%, Sr 37%"}, {"frequency_cm-1": 142, "symmetry": "Bg", "relative_intensity": null, "raman_active": true, "kinetic_energy": "Sr 43%, Cl 23%, Se 22%"}, {"frequency_cm-1": 144, "symmetry": "Au (∥ b)", "relative_intensity": 6, "raman_active": false, "kinetic_energy": "Cl 57%, Cu 19%"}, {"frequency_cm-1": 149, "symmetry": "Bg", "relative_intensity": null, "raman_active": true, "kinetic_energy": "Cl 49%, Se 35%"}, {"frequency_cm-1": 149, "symmetry": "Ag", "relative_intensity": null, "raman_active": true, "kinetic_energy": "Cl 86%"}, {"frequency_cm-1": 160, "symmetry": "Bu (⊥ b)", "relative_intensity": 16, "raman_active": false, "kinetic_energy": "Sr 49%, Cl 23%"}, {"frequency_cm-1": 167, "symmetry": "Bg", "relative_intensity": null, "raman_active": true, "kinetic_energy": "Cl 43%, Se 23%, Sr 21%"}, {"frequency_cm-1": 174, "symmetry": "Bu (⊥ b)", "relative_intensity": 1, "raman_active": false, "kinetic_energy": "Cl 34%, Se 29%, O 19%"}, {"frequency_cm-1": 180, "symmetry": "Au (∥ b)", "relative_intensity": 0, "raman_active": false, "kinetic_energy": "Se 32%, Cl 31%, Cu 26%"}, {"frequency_cm-1": 185, "symmetry": "Ag", "relative_intensity": null, "raman_active": true, "kinetic_energy": "O 35%, Se 33%, Cl 29%"}, {"frequency_cm-1": 188, "symmetry": "Ag", "relative_intensity": null, "raman_active": true, "kinetic_energy": "Cl 56%, O 22%, Se 16%"}, {"frequency_cm-1": 189, "symmetry": "Au (∥ b)", "relative_intensity": 0, "raman_active": false, "kinetic_energy": "Cl 31%, Cu 26%, O 24%"}, {"frequency_cm-1": 191, "symmetry": "Bg", "relative_intensity": null, "raman_active": true, "kinetic_energy": "Cl 46%, O 36%"}, {"frequency_cm-1": 192, "symmetry": "Bu (⊥ b)", "relative_intensity": 3, "raman_active": false, "kinetic_energy": "O 24%, Cu 23%, Se 21%"}, {"frequency_cm-1": 194, "symmetry": "Bu (⊥ b)", "relative_intensity": 2, "raman_active": false, "kinetic_energy": "O 40%, Se 24%, Cl 21%"}, {"frequency_cm-1": 196, "symmetry": "Au (∥ b)", "relative_intensity": 0, "raman_active": false, "kinetic_energy": "O 46%, Cl 26%, Se 22%", "motion": "turns SeO₃ groups"}, {"frequency_cm-1": 202, "symmetry": "Bg", "relative_intensity": null, "raman_active": true, "kinetic_energy": "Sr 50%, Cl 28%"}, {"frequency_cm-1": 231, "symmetry": "Ag", "relative_intensity": null, "raman_active": true, "kinetic_energy": "O 84%", "motion": "turns SeO₃ groups"}, {"frequency_cm-1": 238, "symmetry": "Au (∥ b)", "relative_intensity": 0, "raman_active": false, "kinetic_energy": "O 55%, Cu 28%", "motion": "turns SeO₃ groups"}, {"frequency_cm-1": 240, "symmetry": "Bu (⊥ b)", "relative_intensity": 1, "raman_active": false, "kinetic_energy": "O 50%, Cu 35%"}, {"frequency_cm-1": 242, "symmetry": "Bg", "relative_intensity": null, "raman_active": true, "kinetic_energy": "O 84%", "motion": "turns SeO₃ groups"}, {"frequency_cm-1": 278, "symmetry": "Ag", "relative_intensity": null, "raman_active": true, "kinetic_energy": "O 81%", "motion": "turns SeO₃ groups"}, {"frequency_cm-1": 278, "symmetry": "Au (∥ b)", "relative_intensity": 1, "raman_active": false, "kinetic_energy": "O 59%, Cu 32%"}, {"frequency_cm-1": 279, "symmetry": "Bg", "relative_intensity": null, "raman_active": true, "kinetic_energy": "O 79%", "motion": "turns SeO₃ groups"}, {"frequency_cm-1": 281, "symmetry": "Bu (⊥ b)", "relative_intensity": 9, "raman_active": false, "kinetic_energy": "O 60%, Cu 29%"}, {"frequency_cm-1": 293, "symmetry": "Bu (⊥ b)", "relative_intensity": 15, "raman_active": false, "kinetic_energy": "O 60%, Cu 34%"}, {"frequency_cm-1": 296, "symmetry": "Au (∥ b)", "relative_intensity": 9, "raman_active": false, "kinetic_energy": "O 56%, Cu 34%"}, {"frequency_cm-1": 383, "symmetry": "Au (∥ b)", "relative_intensity": 3, "raman_active": false, "kinetic_energy": "O 90%", "motion": "bends SeO₃ groups"}, {"frequency_cm-1": 388, "symmetry": "Ag", "relative_intensity": null, "raman_active": true, "kinetic_energy": "O 89%", "motion": "bends SeO₃ groups"}, {"frequency_cm-1": 394, "symmetry": "Bu (⊥ b)", "relative_intensity": 7, "raman_active": false, "kinetic_energy": "O 89%", "motion": "bends SeO₃ groups"}, {"frequency_cm-1": 395, "symmetry": "Bg", "relative_intensity": null, "raman_active": true, "kinetic_energy": "O 90%", "motion": "bends SeO₃ groups"}, {"frequency_cm-1": 404, "symmetry": "Ag", "relative_intensity": null, "raman_active": true, "kinetic_energy": "O 93%", "motion": "bends SeO₃ groups"}, {"frequency_cm-1": 406, "symmetry": "Bg", "relative_intensity": null, "raman_active": true, "kinetic_energy": "O 92%", "motion": "bends SeO₃ groups"}, {"frequency_cm-1": 450, "symmetry": "Au (∥ b)", "relative_intensity": 4, "raman_active": false, "kinetic_energy": "O 87%", "motion": "bends SeO₃ groups"}, {"frequency_cm-1": 451, "symmetry": "Bu (⊥ b)", "relative_intensity": 0, "raman_active": false, "kinetic_energy": "O 88%", "motion": "bends SeO₃ groups"}, {"frequency_cm-1": 516, "symmetry": "Ag", "relative_intensity": null, "raman_active": true, "kinetic_energy": "O 85%", "motion": "bends SeO₃ groups"}, {"frequency_cm-1": 521, "symmetry": "Bu (⊥ b)", "relative_intensity": 25, "raman_active": false, "kinetic_energy": "O 75%, Se 15%", "motion": "bends SeO₃ groups"}, {"frequency_cm-1": 525, "symmetry": "Bg", "relative_intensity": null, "raman_active": true, "kinetic_energy": "O 85%", "motion": "bends SeO₃ groups"}, {"frequency_cm-1": 542, "symmetry": "Au (∥ b)", "relative_intensity": 6, "raman_active": false, "kinetic_energy": "O 77%", "motion": "bends SeO₃ groups"}, {"frequency_cm-1": 634, "symmetry": "Ag", "relative_intensity": null, "raman_active": true, "kinetic_energy": "O 83%, Se 17%", "motion": "stretches Se–O antisymmetrically"}, {"frequency_cm-1": 636, "symmetry": "Bg", "relative_intensity": null, "raman_active": true, "kinetic_energy": "O 83%, Se 17%", "motion": "stretches Se–O antisymmetrically"}, {"frequency_cm-1": 650, "symmetry": "Au (∥ b)", "relative_intensity": 3, "raman_active": false, "kinetic_energy": "O 84%, Se 16%", "motion": "stretches Se–O antisymmetrically"}, {"frequency_cm-1": 651, "symmetry": "Bu (⊥ b)", "relative_intensity": 100, "raman_active": false, "kinetic_energy": "O 84%, Se 16%", "motion": "stretches Se–O antisymmetrically"}, {"frequency_cm-1": 726, "symmetry": "Au (∥ b)", "relative_intensity": 57, "raman_active": false, "kinetic_energy": "O 87%", "motion": "stretches Se–O"}, {"frequency_cm-1": 736, "symmetry": "Bu (⊥ b)", "relative_intensity": 7, "raman_active": false, "kinetic_energy": "O 87%", "motion": "stretches Se–O"}, {"frequency_cm-1": 746, "symmetry": "Ag", "relative_intensity": null, "raman_active": true, "kinetic_energy": "O 86%", "motion": "stretches Se–O"}, {"frequency_cm-1": 757, "symmetry": "Bg", "relative_intensity": null, "raman_active": true, "kinetic_energy": "O 87%", "motion": "stretches Se–O"}, {"frequency_cm-1": 842, "symmetry": "Bu (⊥ b)", "relative_intensity": 22, "raman_active": false, "kinetic_energy": "O 87%", "motion": "stretches Se–O"}, {"frequency_cm-1": 844, "symmetry": "Ag", "relative_intensity": null, "raman_active": true, "kinetic_energy": "O 87%", "motion": "stretches Se–O"}, {"frequency_cm-1": 850, "symmetry": "Bg", "relative_intensity": null, "raman_active": true, "kinetic_energy": "O 86%", "motion": "stretches Se–O"}, {"frequency_cm-1": 852, "symmetry": "Au (∥ b)", "relative_intensity": 13, "raman_active": false, "kinetic_energy": "O 86%", "motion": "stretches Se–O"}]}, "ground_state": {"method": "r²SCAN", "program": "dft", "energy_above_hull_meV_per_atom": 4, "magnetic_order": "antiferromagnetic"}, "notes_on_the_results": {"notes": ["The Born charges, as means over directions and each element's atoms, are 2.67 for Sr, 2.15 for Cu, 2.68 for Se, −1.31 for Cl and −1.71 for O. A line's dipole needn't follow from the mean Born charges, since their principal values run from 1.74 to 2.68 for Cu, from 1.53 to 3.40 for Se, from −1.60 to −0.97 for Cl and from −2.79 to −1.04 for O.", "The remaining notes are on the crystal's structure and ground state.", "Without a U, the gap in r²SCAN of a compound with moments on an open d shell can be several times too narrow."]}, "run_times": {"this_property": ["r²SCAN finite-difference Γ-point phonons with their ground state (52 atoms, 24 k-points, spin-polarised): 28 min on 16 vCPUs (AMD EPYC).", "r²SCAN single point with Berry-phase polarisation, 79 runs (52 atoms, 48 k-points, spin-polarised): 55 s to 5.7 min each on 16 vCPUs, summing to 3.1 h.", "HSE06 single point (52 atoms, 8 k-points, spin-polarised): 49 s on 16 vCPUs (AMD EPYC).", "HSE06 DFPT permittivity and Born charges with their ground state (52 atoms, 8 k-points, further k-points of its own for the field's response, spin-polarised): 27 min on 32 vCPUs (Intel Xeon).", "Together these used 72 vCPU-hours."]}}